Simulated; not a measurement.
{"formula": "SrY2Si3O10", "space_group": "P-1", "property": "Seebeck coefficient against doping and temperature", "of": {"carriers": "holes"}, "method": {"name": "Boltzmann equation at a constant relaxation time, on HSE06's bands with spin–orbit coupling, as our own script fitted them to its levels and r²SCAN's", "program": "The DFT code and BoltzTraP2 26.3.1", "known_error": "In our only tests with gaps over 1 eV in r²SCAN, on three oxides and TiCoSb, whose gaps reach 2.2 eV, it fell short of all 14 measured coefficients, typically by a third. Our checks add no k-points between the lines that a note describes, so a value can occasionally be off by several times what they show, above all where many bands cross near an edge, as in a supercell."}, "notes": ["Each mass is that of one parabolic band with as many holes and the same conductivity or Seebeck coefficient.", "The values without an axis are for grains of all orientations side by side. In so low a symmetry the axes are the conductivity's principal ones, which are found anew at each doping and temperature.", "While one sign of carrier conducts, the coefficient depends on how the relaxation time changes with energy, and not on its length. The second set of values has scattering in proportion to the density of states, which in doped crystals missed measurements by more, nearly always falling short, and sometimes had the wrong sign.", "Doping only moves the Fermi level in the static crystal's bands, which is crude at 10²¹ per cm³. Phonon drag and polarons are left out, and whether the crystal can be so doped or so heated isn't calculated.", "The remaining notes are on the crystal's structure and ground state.", "The gap in r²SCAN is typically 20 to 30% too narrow, by our tests."], "caution": "Some of these results are doubtful; see the notes after them.", "values": {"net_doping_per_cm3": [1e+18, 1e+19, 1e+20, 1e+21], "seebeck_coefficient_microvolt_per_K": {"300 K": [718, 520, 321, 122], "600 K": [781, 582, 384, 189], "900 K": [824, 625, 427, 231]}, "seebeck_coefficient_with_scattering_by_density_of_states_microvolt_per_K": {"300 K": [705, 506, 308, 106], "600 K": [756, 558, 359, 160], "900 K": [798, 600, 401, 204]}, "seebeck_coefficient_by_axis_microvolt_per_K": {"best conducting": {"300 K": [714, 516, 316, 110], "600 K": [764, 566, 368, 169], "900 K": [805, 606, 408, 211]}, "second": {"300 K": [716, 519, 327, 203], "600 K": [849, 650, 452, 253], "900 K": [870, 671, 472, 272]}, "third": {"300 K": [760, 561, 359, 120], "600 K": [794, 595, 398, 209], "900 K": [858, 660, 462, 270]}}, "conductivity_over_relaxation_time_1e18_per_ohm_m_s": {"300 K": [0.0039, 0.039, 0.38, 3.2], "600 K": [0.0024, 0.024, 0.24, 2.1], "900 K": [0.0017, 0.017, 0.17, 1.6]}, "conductivity_over_relaxation_time_by_axis_1e18_per_ohm_m_s": {"best conducting": {"300 K": [0.0095, 0.095, 0.94, 7.8], "600 K": [0.0055, 0.054, 0.54, 4.6], "900 K": [0.0036, 0.036, 0.35, 3.2]}, "second": {"300 K": [0.0012, 0.012, 0.12, 1.1], "600 K": [0.0012, 0.012, 0.12, 1.2], "900 K": [0.0011, 0.011, 0.11, 1.1]}, "third": {"300 K": [0.00093, 0.0093, 0.092, 0.75], "600 K": [0.00064, 0.0064, 0.063, 0.56], "900 K": [0.00051, 0.0051, 0.051, 0.48]}}, "fermi_level_below_the_valence_band_top_eV": {"300 K": [-0.17, -0.11, -0.05, 0.03], "600 K": [-0.39, -0.27, -0.15, -0.02], "900 K": [-0.62, -0.44, -0.26, -0.08]}, "conductivity_mass_in_electron_masses": {"300 K": [7.2, 7.3, 7.4, 8.7], "600 K": [12, 12, 12, 13], "900 K": [16, 16, 16, 18]}, "seebeck_mass_in_electron_masses": {"300 K": [5.7, 5.7, 5.6, 4.6], "600 K": [4.6, 4.6, 4.6, 4.3], "900 K": [4.3, 4.3, 4.3, 4.2]}, "highest_power_factor_over_relaxation_time_1e10_W_per_m_K2_s": {"300 K": 5.9, "600 K": 7.6, "900 K": 8.5}, "doping_at_that_power_factor_per_cm3": {"300 K": 5e+20, "600 K": 1e+21, "900 K": 1e+21}, "seebeck_coefficient_at_that_power_factor_microvolt_per_K": {"300 K": 188, "600 K": 189, "900 K": 231}, "gap_of_these_bands_eV": 6.81}, "structure": {"cell": {"a": 6.763, "b": 6.901, "c": 9.281, "alpha": 72.31, "beta": 86.39, "gamma": 88.05}, "sites": [["Sr", "2i", 0.0977, 0.4057, 0.3179], ["Y", "2i", 0.3406, 0.237, 0.6903], ["Y", "2i", 0.3609, 0.7458, 0.9927], ["Si", "2i", 0.1651, 0.8583, 0.3319], ["Si", "2i", 0.1726, 0.2272, 0.0412], ["Si", "2i", 0.3791, 0.755, 0.6273], ["O", "2i", 0.0303, 0.2781, 0.618], ["O", "2i", 0.0329, 0.7088, 0.0371], ["O", "2i", 0.1153, 0.0855, 0.2195], ["O", "2i", 0.2397, 0.8859, 0.4883], ["O", "2i", 0.2698, 0.5445, 0.7169], ["O", "2i", 0.3184, 0.3994, 0.0656], ["O", "2i", 0.3226, 0.1029, 0.9546], ["O", "2i", 0.3308, 0.7427, 0.2506], ["O", "2i", 0.3862, 0.8945, 0.7404], ["O", "2i", 0.4116, 0.2929, 0.4482]], "relaxed_in": "r²SCAN", "starting_structure": "a measured one from the Crystallography Open Database"}, "ground_state": {"method": "r²SCAN", "program": "dft", "energy_above_hull_meV_per_atom": 0, "magnetic_order": "none"}, "notes_on_the_results": {"notes": ["The holes are so heavy that they may hop rather than move in bands, which the calculation assumes.", "The bands are r²SCAN's, corrected by a fit to HSE06's own levels at 37 k-points. Near the edges the fit misses a point that is left out of it by about 1 meV, on average.", "The bands have a gap of 6.81 eV, against a gap of 5.75 eV in r²SCAN with spin–orbit coupling.", "Within 0.3 eV of their top, the valence bands have maxima at the zone-boundary point k = (0.5, 0.5, 0) (one valley), at the zone-boundary point k = (0.5, 0, 0) (one valley, 0.17 eV lower) and at the zone-boundary point k = (0.5, 0, 0.5) (one valley, 0.23 eV lower). Here k is in the reciprocal axes of the conventional cell. Valleys with a barrier of under 15 meV between them count as one. Where two bands cross, the interpolation can make the crossing look like a valley.", "The sums count the calculated bands' states within 1.2 eV of the band edges, with BoltzTraP2's limit on the Fermi function's argument (fd._FD_XMAX) set to 60. For the second set, our script finds the mean squared velocity at each energy in bins of 0.005 meV, on up to eight randomly shifted k-meshes.", "BoltzTraP2 interpolated the bands from 770 k-points that symmetry leaves distinct, and misses further points near the edges by about 2 meV. The crystal's lattice planes lie up to 8.8 Å apart, so each k-point near a band edge was put on a line of 16 across the zone, at right angles to those planes. As a check, the sums were repeated with lines of half as many, and with a Fourier series that is smoother from one line to the next, each time with other random shifts. That changes the given tables of Seebeck coefficients and conductivities by 3% or less, with a coefficient's size taken as at least 86 μV/K and at most 500.", "The highest power factor is sought among the dopings of 10¹⁷ to 10²¹ per cm³ that give the coefficient the carriers' own sign, and leave the Fermi level within 0.5 eV of the gap. At 600 and 900 K it is still rising at one of those limits."]}, "run_times": {"this_property": ["r²SCAN+SOC single point with band energies, 7 runs (32 atoms, 24 k-points): from 18 s (bands at 7 k-points) to 82 s (bands at 61 k-points) on 16 vCPUs (AMD EPYC), summing to 5.4 min.", "Gaussian-process model of a hybrid's correction to the bands, 3 runs: 2 s each on 4 vCPUs (AMD EPYC), summing to 6 s.", "HSE06+SOC single point with band energies, 5 runs (32 atoms, 12 k-points, bands at 6 k-points, light settings): 70 to 94 s each on 32 vCPUs (AMD EPYC), summing to 7.0 min.", "r²SCAN+SOC single point with band energies, 8 runs (32 atoms, 24 k-points): from 75 s to 4.5 min (both of those: bands at 71 k-points) on 16 vCPUs (Intel Xeon), summing to 22 min.", "BoltzTraP2, band interpolation and Boltzmann transport, 3 runs (32 atoms, 22 bands): from 31 s (534 irreducible k-points) to 41 s (770 irreducible k-points) on 4 vCPUs, summing to 1.7 min.", "BoltzTraP2, band interpolation and search for valleys (32 atoms, 22 bands, 212 irreducible k-points): 5 s on 4 vCPUs (AMD EPYC).", "Together these used 11 vCPU-hours."]}}